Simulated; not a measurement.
{"formula": "Ca4Al2Sn5", "space_group": "P2/m", "property": "plasma frequency and Fermi velocity", "method": {"name": "r²SCAN", "program": "The DFT code and BoltzTraP2 26.3.1", "known_error": "In our tests on 28 metals, its plasma frequencies missed the measured ones by 13% in the median and were mostly too high, most of all in the magnets Fe and FeSn, at 1.7 and 2.6 times the measured."}, "notes": ["BoltzTraP2 interpolated the bands from 1365 irreducible k-points. The sums over the Fermi surface are at 300 K, without spin–orbit coupling. The plasma frequency is Drude's, unscreened. All electrons are taken to have one mean free path λ, which isn't calculated. Correlations that make electrons heavier are left out."], "structure": {"cell": {"a": 7.645, "b": 4.619, "c": 8.802, "beta": 90.79}, "sites": [["Ca", "2m", 0.2397, 0, 0.3776], ["Ca", "2m", 0.2766, 0, 0.8693], ["Al", "2n", 0.4218, 0.5, 0.6227], ["Sn", "1b", 0, 0.5, 0], ["Sn", "2n", 0.0761, 0.5, 0.6543], ["Sn", "2n", 0.382, 0.5, 0.1251]], "relaxed_in": "r²SCAN", "starting_structure": "a calculated one from the Alexandria database"}, "values": {"plasma_frequency_eV": 3.23, "rms_fermi_velocity_1e5_m_per_s": 6.49, "resistivity_times_mean_free_path_1e-16_ohm_m2": 32.1, "lowest_plasma_frequency_eV": 2.86, "highest_plasma_frequency_eV": 3.52, "resistivity_times_mean_free_path_along_best_axis_1e-16_ohm_m2": 28.3, "resistivity_times_mean_free_path_along_worst_axis_1e-16_ohm_m2": 42.4}, "ground_state": {"method": "r²SCAN", "program": "dft", "energy_above_hull_meV_per_atom": 76, "magnetic_order": "none"}, "notes_on_the_results": {"notes": ["The plasma frequency is 3.52 eV at 18° from [101], 3.28 along b and 2.86 at 23° from a, with a root mean square of 3.23. On their own k-mesh, these sums have 0.27 states per eV and atom at the Fermi level.", "The resistivity times λ is 28.3 × 10⁻¹⁶ Ω m² along b, 29.0 at 15° from [101] and 42.4 at 23° from [10−1], with a harmonic mean of 32.1."]}, "run_times": {"this_property": ["r²SCAN single point with band energies, 7 runs (11 atoms, 144 k-points): from 20 s (bands at 72 k-points) to 86 s (bands at 1,365 k-points) on 16 vCPUs (Intel Xeon), summing to 4.8 min.", "BoltzTraP2, band interpolation and Boltzmann transport, 4 runs (11 atoms, 8 bands): from 3 s (72 irreducible k-points) to 9 s (1,365 irreducible k-points) on 4 vCPUs (AMD EPYC), summing to 20 s.", "Together these used 79 vCPU-minutes."]}}